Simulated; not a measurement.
{"material": "amorphous As₂₉Se₃₈Te₃₃", "family": "selector and phase-change alloys", "design": {"base": "As", "second": "Se", "second_percent": 38, "third": "Te", "third_percent": 33, "fourth": null, "fourth_percent": 0}, "nominal_atomic_percent": {"As": 29.0, "Se": 38.0, "Te": 33.0}, "method": "One cell of this glass, which learned potentials quenched from the melt and DFT then relaxed. One cell's values scatter about the glass's. The melts were cooled under a load, which was chosen to bring six trial glasses near their measured densities. So fast a quench leaves more disorder than a real glass has, and the composition may really crystallise or unmix. VASP then calculated the cells in r²SCAN+rVV10 at one k-point, without spin. A cell counts as relaxed if no force is over 0.15 eV/Å. A learned potential proposes how the ions follow a strain or a field, and directions in which it slides are pinned. That can leave one cell's modulus a fifth too high. The moduli are Voigt's averages, an upper bound. Neighbours are counted within 0.4 Å of the sum of their covalent radii but not across four-membered rings, and their means are over the atoms. The mean bond length averages each kind of bond's median. The formation energy is from the elements' crystals and molecules, whose runs had their own cutoff and k-meshes, with no correction. The electrons' responses are plain r²SCAN's. The spectrum is of independent electrons on a finer mesh, with the empty bands raised by HSE06's shift. Tauc's line is fitted where α is 100,000 to 400,000 per cm. The index is at 1550 nm, from that spectrum alone. The index leaves out the defects' absorption, below the Tauc gap or under 0.25 eV in r²SCAN. A nearly gapless cell's index can be a fifth from the others'.", "check_against_measurements": {"summary": "Against measurements on chalcogenide films and glasses, this method's mean error, and its root-mean-square error in a change, were: density 3% low and 4% (32 cases, and 1 with no value); Young's modulus 14% low and 20% (32 cases); index 7% high and 11% (18 cases); dielectric constant κ 4% high and 24% (8 cases, and 2 with no value); Tauc gap 22% low and 29% (27 cases). Over amorphous materials of all sorts, they were 1% high and 2% for 50 bond lengths, and 1% high and 13% for 53 coordination numbers. Between like materials the Tauc gap did no better than predicting no change. There were too few cases to judge dielectric constant κ. No formation energy or thermal conductivity was compared.", "properties": {"density": {"bar": "met", "least_change_taken_as_resolved": "10%"}, "Young's modulus": {"bar": "missed, with an error in a change of 20%, against a bar of 13% and 44% for predicting no change", "least_change_taken_as_resolved": "22%"}, "refractive index": {"bar": "missed, with an error in a change of 11%, against a bar of 3.5% and 22% for predicting no change", "least_change_taken_as_resolved": "13%"}, "mean bond length": {"bar": "missed, with an error in a change of 2.7% among films, against a bar of 2% and 22% for predicting no change", "least_change_taken_as_resolved": "4%"}, "mean coordination number": {"bar": "missed, with an error in a change of 13% (15% among films), against a bar of 10% and 69% for predicting no change", "least_change_taken_as_resolved": "17%"}}, "failed": {"Tauc gap, between like materials": "an error in a change of 29%, against a bar of 9% and 24% for predicting no change"}}, "atoms_in_the_cell": {"As": 30, "Se": 39, "Te": 34}, "density_g_per_cm3": 4.993, "youngs_modulus_gpa": 18.334, "mean_coordination": 2.369, "mean_bond_length_angstrom": 2.551, "formation_energy_ev_per_atom": 0.039, "bulk_modulus_gpa": 15.319, "shear_modulus_gpa": 7.049, "failures": [], "structure_from_the_learned_potential": {"cubic_cell_side_angstrom": 14.853, "positions_angstrom": {"As": [[12.798, 1.257, 14.836], [1.356, 1.235, 14.848], [14.647, 1.216, 7.747], [9.994, 4.83, 9.663], [7.574, 11.494, 6.371], [7.194, 5.128, 5.79], [9.704, 10.068, 1.094], [3.743, 6.391, 5.519], [1.937, 8.205, 8.86], [8.62, 5.76, 14.1], [2.846, 3.587, 7.624], [2.343, 12.588, 13.6], [14.244, 3.414, 11.786], [6.66, 3.404, 12.297], [11.501, 1.263, 2.799], [1.334, 13.31, 5.792], [2.001, 5.016, 0.04], [4.982, 9.911, 12.617], [3.049, 14.179, 2.94], [8.193, 0.692, 2.179], [13.752, 12.519, 8.374], [2.198, 11.696, 8.597], [10.032, 9.117, 7.735], [11.694, 10.534, 10.08], [3.831, 0.005, 8.264], [6.405, 0.08, 11.11], [5.927, 9.925, 1.364], [12.548, 2.527, 8.301], [12.277, 10.42, 3.239], [6.436, 2.621, 8.407]], "Se": [[10.734, 8.613, 2.683], [4.185, 7.183, 8.828], [8.25, 3.196, 6.917], [2.524, 10.029, 10.333], [13.076, 4.349, 13.582], [1.095, 2.741, 9.085], [9.889, 10.813, 6.044], [14.723, 14.432, 9.494], [11.385, 12.714, 8.89], [4.372, 12.246, 12.321], [4.253, 0.989, 10.449], [10.097, 7.235, 6.221], [9.018, 3.989, 12.527], [9.792, 14.774, 3.812], [6.495, 1.209, 13.255], [3.065, 11.581, 0.813], [1.668, 12.304, 3.605], [5.779, 0.722, 7.032], [11.464, 11.757, 1.363], [6.675, 9.588, 7.443], [2.347, 3.048, 13.55], [7.063, 10.054, 13.761], [13.84, 11.004, 11.046], [3.218, 14.778, 14.055], [6.272, 0.921, 3.607], [12.248, 2.433, 10.686], [4.478, 12.534, 8.389], [11.299, 6.722, 10.409], [7.959, 1.649, 10.032], [13.11, 14.566, 1.896], [1.715, 5.368, 6.417], [3.057, 4.322, 2.056], [14.359, 8.324, 5.092], [14.497, 0.397, 13.357], [12.455, 9.363, 8.121], [4.943, 4.273, 5.432], [9.854, 4.157, 0.619], [9.925, 4.948, 2.825], [10.74, 0.59, 13.808]], "Te": [[9.032, 12.478, 12.302], [10.82, 0.904, 7.388], [13.39, 7.213, 13.937], [7.67, 13.42, 0.704], [7.488, 4.251, 3.344], [7.808, 13.187, 8.432], [4.497, 9.764, 3.902], [7.204, 7.723, 1.875], [3.774, 4.891, 9.775], [14.714, 5.523, 10.151], [0.04, 3.028, 3.245], [12.733, 11.626, 13.347], [0.626, 7.25, 12.084], [7.732, 6.105, 9.259], [12.76, 2.287, 4.878], [4.077, 6.164, 13.48], [2.117, 9.805, 6.756], [13.859, 5.37, 2.133], [11.468, 5.393, 7.469], [3.231, 6.837, 2.938], [5.293, 13.423, 4.08], [13.568, 13.359, 5.869], [3.461, 9.149, 14.757], [11.137, 14.238, 11.455], [10.309, 7.681, 12.571], [14.526, 9.879, 14.494], [8.002, 11.018, 10.139], [14.595, 9.309, 2.608], [12.814, 6.382, 4.446], [7.542, 7.681, 11.561], [7.956, 11.46, 2.617], [6.001, 4.522, 14.673], [6.819, 8.478, 4.724], [1.995, 0.858, 4.893]]}}, "structure_relaxed_by_dft": {"cubic_cell_side_angstrom": 14.758, "positions_angstrom": {"As": [[12.267, 1.526, 14.267], [1.019, 1.187, 14.54], [0.237, 0.699, 7.95], [9.895, 4.752, 9.94], [7.518, 11.17, 6.264], [6.918, 5.228, 6.042], [10.749, 11.217, 1.166], [3.44, 5.949, 5.712], [2.009, 7.936, 8.791], [8.347, 5.913, 14.287], [2.9, 3.251, 8.013], [2.222, 12.51, 13.035], [14.13, 3.782, 11.666], [6.693, 3.422, 12.383], [10.999, 1.482, 2.431], [1.505, 12.865, 5.446], [1.89, 4.938, 0.201], [5.02, 10.049, 12.286], [3.169, 14.25, 2.745], [7.65, 1.171, 1.926], [14.002, 11.952, 8.37], [2.398, 11.35, 8.099], [9.946, 8.832, 7.648], [11.723, 10.026, 10.003], [3.927, 14.616, 8.049], [6.507, 0.008, 11.043], [6.133, 10.325, 1.024], [12.943, 2.14, 7.95], [12.194, 9.55, 3.803], [6.308, 2.565, 8.429]], "Se": [[10.956, 8.889, 1.813], [4.168, 6.813, 9.119], [8.149, 3.356, 7.075], [2.33, 9.932, 10.113], [12.705, 4.553, 13.333], [1.2, 2.333, 9.447], [9.834, 10.449, 5.873], [0.086, 13.808, 9.695], [11.599, 12.145, 8.75], [4.339, 12.3, 11.808], [4.312, 0.778, 10.29], [9.855, 6.731, 6.339], [9.025, 4.045, 12.887], [9.213, 0.434, 3.611], [6.279, 1.21, 13.221], [3.149, 11.883, 0.358], [1.53, 12.413, 3.07], [5.89, 0.717, 6.915], [12.031, 11.898, 3.065], [6.856, 9.459, 7.723], [2.263, 3.04, 13.53], [7.13, 10.373, 13.535], [13.81, 10.52, 11.093], [2.847, 0.037, 13.503], [5.755, 1.101, 3.34], [12.362, 2.785, 10.22], [4.612, 12.293, 8.047], [11.046, 6.777, 10.591], [7.915, 1.741, 10.083], [12.211, 14.517, 1.266], [1.537, 4.847, 6.779], [2.968, 3.958, 2.142], [0.022, 7.64, 5.321], [14.071, 0.622, 12.933], [12.431, 8.949, 7.947], [4.851, 3.982, 5.563], [9.851, 4.786, 1.065], [9.787, 5.851, 3.197], [10.449, 0.951, 12.804]], "Te": [[9.262, 12.83, 11.811], [10.858, 0.569, 7.811], [13.471, 7.511, 14.152], [7.596, 13.769, 0.359], [7.517, 4.646, 3.587], [7.896, 13.114, 8.274], [4.052, 10.374, 3.661], [6.88, 7.953, 1.801], [3.643, 4.592, 10.206], [14.583, 5.986, 10.204], [14.665, 2.718, 3.35], [12.452, 11.401, 13.18], [0.894, 7.215, 12.39], [7.573, 5.885, 9.381], [12.29, 2.082, 4.64], [3.998, 6.092, 13.662], [2.862, 9.231, 6.606], [13.671, 5.003, 2.09], [11.339, 5.16, 7.67], [2.908, 6.304, 3.162], [5.314, 13.178, 3.833], [13.703, 13.024, 5.951], [3.543, 9.404, 14.479], [11.395, 14.246, 10.712], [9.894, 7.755, 12.621], [14.296, 10.121, 0.065], [8.072, 10.918, 9.946], [0.038, 9.331, 3.359], [12.815, 6.237, 4.403], [7.267, 7.656, 11.501], [8.243, 11.804, 2.203], [5.876, 4.352, 0.04], [6.26, 8.814, 4.403], [2.181, 0.633, 4.956]]}}, "run_times": ["melt and quench on a learned NEP in LAMMPS, and an anneal on PET-MAD-S 1.6, 6 runs (97 to 103 atoms): 1,449 to 1,577 s each on 4 vCPUs (AMD EPYC).", "r²SCAN+rVV10 relaxation in VASP, 6 runs (97 to 103 atoms): 755 to 2,921 s each on 16 vCPUs (AMD EPYC, Intel Xeon).", "r²SCAN response to a field in VASP, with no result, 2 runs: 61 to 77 s each on 16 vCPUs (AMD EPYC, Intel Xeon).", "r²SCAN+rVV10 elastic constants in VASP, 6 runs (97 to 103 atoms): 700 to 1,772 s each on 16 vCPUs (AMD EPYC, Intel Xeon).", "HSE06 levels in VASP, 4 runs (97 to 103 atoms): 189 to 343 s each on 16 vCPUs (AMD EPYC).", "r²SCAN optical spectrum in VASP, 4 runs (97 to 103 atoms): 361 to 1,058 s each on 16 vCPUs (AMD EPYC, Intel Xeon).", "r²SCAN response to a field in VASP, 2 runs (103 atoms): 3,994 to 15,721 s each on 16 vCPUs (AMD EPYC).", "r²SCAN+rVV10 force constants in VASP (103 atoms): 855 s on 16 vCPUs (AMD EPYC)."]}